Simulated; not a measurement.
{"formula": "Fe7O8", "space_group": "P-1", "property": "a calculation that gave no result", "of": {"calculation": "a slab", "settings": {"faces": 3, "most_electrons": 3000, "hybrid_electrons": 1200, "states": true, "thickness": 12, "hybrid": true}, "face": "(1 1 2)"}, "method": {"name": "a slab, for the crystal as relaxed in r²SCAN+U (U = 2.5 eV on Fe)", "program": "dft"}, "notes": ["The remaining notes are on the crystal's structure and ground state.", "In our tests on oxides, the gap in r²SCAN with a U missed measured ones by 0.5 eV on average, and was about as often too wide as too narrow.", "r²SCAN+U can choose the wrong magnetic order, or give one to a crystal that really has none."], "caution": "Some of these results are doubtful; see the notes after them.", "structure": {"cell": {"a": 6.045, "b": 6.045, "c": 10.505, "alpha": 74.01, "beta": 73.46, "gamma": 60.71}, "sites": [["Fe", "1a", 0, 0, 0], ["Fe", "1b", 0, 0, 0.5], ["Fe", "1c", 0, 0.5, 0], ["Fe", "1d", 0.5, 0, 0], ["Fe", "1e", 0.5, 0.5, 0], ["Fe", "1f", 0.5, 0, 0.5], ["Fe", "1g", 0, 0.5, 0.5], ["Fe", "1h", 0.5, 0.5, 0.5], ["Fe", "2i", 0.2408, 0.2589, 0.2512], ["Fe", "2i", 0.251, 0.7552, 0.7514], ["Fe", "2i", 0.254, 0.752, 0.2505], ["O", "2i", 0.1161, 0.1486, 0.1183], ["O", "2i", 0.1229, 0.6558, 0.6218], ["O", "2i", 0.1305, 0.1276, 0.6073], ["O", "2i", 0.1417, 0.6378, 0.1151], ["O", "2i", 0.3516, 0.8814, 0.3812], ["O", "2i", 0.3666, 0.3745, 0.893], ["O", "2i", 0.3819, 0.3577, 0.3821], ["O", "2i", 0.3988, 0.8351, 0.8742]], "relaxed_in": "r²SCAN+U (U = 2.5 eV on Fe)", "starting_structure": "a calculated one from the Materials Project"}, "ground_state": {"method": "r²SCAN+U", "program": "dft", "energy_above_hull_meV_per_atom": 69, "magnetic_order": "ferrimagnetic"}, "notes_on_the_results": {"notes": ["Those differ slightly, which adds to the error of any difference between the runs, and can by itself fail a check.", "The slab of (1 1 2) gave no values. A run needed more time or memory than it was given.", "The remaining notes are on the crystal's structure and ground state.", "The lowest calculated mixture of competing phases rests on the fitted energy of Fe, with which that metal's compounds are usually off by 0.1 eV for each of its atoms, and seldom by over 0.3. Alloys and other metal-rich compounds of Fe are left out in r²SCAN+U, and one of them might lower the mixture."]}, "run_times": {"this_calculation": ["The learned potential PET-OMat, first guess at the structure, which DFT may not use (30 atoms): 11 s on 4 vCPUs (Intel Xeon).", "The learned potential PET-OMat, screening and relaxations of candidate slabs, 4 runs: from 1.8 min (at most 96 atoms, 1 face) to 3.6 min (at most 96 atoms, 12 faces) on 16 vCPUs, summing to 9.8 min.", "r²SCAN+U single point, with its SCF unconverged, 2 runs (150 atoms, 15 k-points, spin-polarised, cell with vacuum): 4.6 to 5.8 h each on 32 vCPUs (Intel Xeon).", "r²SCAN+U single point, out of memory (150 atoms, 15 k-points, spin-polarised, cell with vacuum): 24 s on 32 vCPUs (Intel Xeon).", "r²SCAN+U single point, 9 runs (spin-polarised): from 48 s (30 atoms, 120 k-points) to 66 min (150 atoms, 15 k-points, cell with vacuum) on 16 vCPUs, summing to 2.4 h.", "r²SCAN+U single point (150 atoms, 45 k-points, spin-polarised, cell with vacuum): 1.7 h on 32 vCPUs (Intel Xeon).", "r²SCAN+U relaxation in a fixed cell, with its SCF unconverged (90 atoms, 8 k-points, spin-polarised, cell with vacuum): 31 min on 16 vCPUs (AMD EPYC).", "r²SCAN+U relaxation in a fixed cell (90 atoms, 8 k-points, spin-polarised, cell with vacuum, 19 steps): 15 h on 32 vCPUs (Intel Xeon).", "r²SCAN+U relaxation in a fixed cell, 4 runs (spin-polarised): from 2.5 min (30 atoms, 120 k-points, 7 steps) to 55 min (150 atoms, 8 k-points, cell with vacuum, 19 steps) on 16 vCPUs, summing to 83 min.", "r²SCAN+U single point with band energies, 3 runs (spin-polarised): from 14 s (30 atoms, 24 k-points, bands at 1 k-point) to 20 min (150 atoms, 15 k-points, bands at 17 k-points, cell with vacuum) on 16 vCPUs, summing to 21 min.", "HSE06 single point with band energies, 2 runs (30 atoms, 24 k-points, bands at 1 k-point, spin-polarised): 2.1 to 2.6 min each on 16 vCPUs (AMD EPYC).", "PBEsol+U single point, 2 runs (30 atoms, 12 k-points, spin-polarised): 22 to 33 s each on 4 vCPUs (AMD EPYC).", "PBEsol+U search for the lowest filling of the orbitals (30 atoms, 12 k-points, spin-polarised, light settings): 3.0 min on 4 vCPUs (AMD EPYC).", "HSE06 single point, with its SCF unconverged, 2 runs (90 atoms, 6 k-points, spin-polarised, cell with vacuum): 78 min to 2.1 h each on 32 vCPUs (Intel Xeon).", "Together these used 1066 vCPU-hours."]}}